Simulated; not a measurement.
{"formula": "MgNi2Ir", "space_group": "Cmmm", "property": "relaxed structure and formation energy", "method": {"name": "r²SCAN", "program": "our DFT code", "known_error": "On alloys and other crystals with few anions or none in our tests, it missed measured formation enthalpies by 0.05 eV per atom and volumes by 1.5% on average. Its competing phases and elements may have used any of our builds. Put on one zero, their energies agreed within 0.13 meV per atom in nine of ten, but about one magnetic run in fifty ended in another state."}, "notes": ["A learned potential took the relaxation's first steps, and DFT finished it. No distortion of lower symmetry was looked for, except any that an order of spins or orbitals brings, so the crystal may be unstable against one.", "The values with spin–orbit coupling rest on a further run, with no atom moved. All the others leave it out. In our tests on six compounds, our DFT code and VASP differed by 0.01 eV per atom on average in the coupling's effect on the formation energy.", "The hull is built from a list of measured and predicted phases of these elements, in the same method. Most of those were relaxed by a learned potential and then loosely by DFT, which in a few left the potential's cell as it was.", "In our tests the cohesive energies of 22 transition metals missed by 0.4 eV per atom on average, and a compound carries its elements' errors in proportion.", "The states at the Fermi level are averaged over about 0.1 eV.", "The formation energy is relative to hcp Mg, ferromagnetic fcc Ni and fcc Ir.", "Our list of phases has no other structure of this formula, so none was compared."], "values": {"formation_energy_eV_per_atom": -0.111, "energy_above_hull_meV_per_atom": 106, "cohesive_energy_eV_per_atom": 4.65, "band_gap_eV": 0.0, "states_at_fermi_level_per_eV_per_atom": 0.85, "unenhanced_sommerfeld_coefficient_mJ_per_K2_per_mol_of_atoms": 2.01, "density_g_per_cm3": 10.99, "volume_Å3_per_atom": 12.61, "magnetic_order": "none", "formation_energy_with_spin_orbit_eV_per_atom": -0.121, "band_gap_with_spin_orbit_eV": 0.0, "states_at_fermi_level_with_spin_orbit_per_eV_per_atom": 0.83, "dimensions_of_bonding": 3, "is_polar": false, "nearest_neighbours_Å": {"Mg–Ni": 2.59, "Ni–Ir": 2.59}, "neighbours": {"Mg": "8 Ni at 2.59 Å, 2 Ir at 2.66 Å and 2 Mg at 2.68 Å [cuboctahedron]", "Ni": "4 Mg at 2.59 Å, 4 Ir at 2.59 Å and 4 Ni (2 at 2.66 and 2 at 2.68 Å) [cuboctahedron]", "Ir": "8 Ni at 2.59 Å, 2 Mg at 2.66 Å and 2 Ir at 2.68 Å [cuboctahedron]"}, "lowest_mixture_of_other_formulas": [{"formula": "Mg2Ni3Ir", "space_group": "P6_3/mmc", "share_of_atoms": 0.375, "formation_energy_eV_per_atom": -0.262, "structure_is_by_analogy": true}, {"formula": "Mg2Ir3", "space_group": "C2/m", "share_of_atoms": 0.312, "formation_energy_eV_per_atom": -0.377, "structure_is_from": "the Materials Project"}, {"formula": "Ni", "share_of_atoms": 0.312}], "energy_above_that_mixture_meV_per_atom": 106}, "structure": {"cell": {"a": 5.315, "b": 7.08, "c": 2.681}, "sites": [["Mg", "2a", 0, 0, 0], ["Ni", "4f", 0.25, 0.25, 0.5], ["Ir", "2b", 0.5, 0, 0]], "relaxed_in": "r²SCAN", "before_relaxation": {"source": "a calculated one from the Alexandria database", "space_group": "Cmmm", "cell": {"a": 5.366, "b": 7.155, "c": 2.712}, "sites": [["Mg", "2a", 0, 0, 0], ["Ni", "4f", 0.25, 0.25, 0.5], ["Ir", "2b", 0.5, 0, 0]]}}, "notes_on_the_results": {"notes": ["Weak moments appear on a coarse mesh of k-points, but not on the finest."]}, "run_times": {"relaxation_and_ground_state": ["The learned potential PET-OMat, first guess at the structure, which DFT may not use (4 atoms): 11 s on 4 vCPUs (Intel Xeon).", "Our DFT code, r²SCAN single point, 15 runs: from 7 s (4 atoms, 225 k-points, spin-polarised) to 25 s (8 atoms, 300 k-points, spin-polarised, light settings) on 4 vCPUs, summing to 4.0 min.", "Our DFT code, r²SCAN relaxation, 3 runs (4 atoms, spin-polarised): from 11 s (686 k-points, 6 steps) to 74 s (4,394 k-points, 6 steps) on 16 vCPUs, summing to 1.8 min.", "Our DFT code, r²SCAN single point with band energies (4 atoms, 864 k-points, bands at 659 k-points): 19 s on 4 vCPUs (Intel Xeon).", "Our DFT code, r²SCAN single point with density of states (4 atoms, 2,662 k-points): 33 s on 4 vCPUs (Intel Xeon).", "Our DFT code, r²SCAN+SOC single point with density of states (4 atoms, 2,662 k-points): 34 s on 16 vCPUs (Intel Xeon).", "Together these used 58 vCPU-minutes."]}}